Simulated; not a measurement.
{"film": "amorphous In–Ga–Zn oxide (In:Ga:Zn = 3:2:1)", "defect": "none", "method": "Plane-wave PAW DFT in VASP 6.6.1, with the potentials In_d, Ga_d_GW, Zn, O and H, at 450 eV, in a periodic amorphous cell of about 72 metal atoms, made self-consistent at the one k-point (¼, ¼, ¼). Each run begins with a rough one in PBEsol, which in a charged cell gives a BRMIX warning, as it starts from neutral atoms. Every run is a single point at a structure that r²SCAN relaxed in our DFT code, in a cell that a learned potential had quenched. r²SCAN and LAK are meta-GGAs, and HSE06 is a screened hybrid. A quadrupole coupling, as NMR sees it, is C_Q = eQV_zz/h, where V_zz is the largest principal value in size of the electric field gradient at the nucleus, with the atoms at rest and no spin. η is that tensor's asymmetry, from 0 to 1, and near 1 the sign of C_Q means little. Q is 2.85783 for ²H, −25.58 for ¹⁷O, 772 for ¹¹⁵In, 107 for ⁷¹Ga and 122 for ⁶⁷Zn, in mb (Pyykkö, Mol. Phys. 116, 1328, 2018), the last good to 8%. The cores are frozen, so their polarisation is left out. Semicore r²SCAN frees the s and p shells under the metals' d shells, with their _sv_GW potentials at 520 eV. In, Ga and Zn count as bonded to O within 2.65, 2.35 and 2.5 Å, and to H within 2.45, 2.2 and 2.25, and H to O within 1.3.", "film's_making": "The film is modelled by 8 cubic, periodic and stoichiometric cells of 174 atoms, with no surface and no hydrogen of their own. A learned potential cooled each from a melt, at 10 K/ps from 1,900 to 700 K, at no pressure. r²SCAN relaxed the cells to zero pressure, though a cube keeps a shear stress of about 1 GPa, and aged them: it put a vacancy (neutral, and +2) or a proton at each O, or a hydride beside each metal atom, relaxed, undid that and relaxed again, and kept any form that was over 0.04 eV lower with no O–O or metal–metal bond. A wider search can still find lower ones. A sputtered or ALD film isn't made so, and its structure may differ.", "known_errors": "Against PySCF's r²SCAN with all electrons in 11 small molecules, the gradients at In, Ga and Zn were on average 10 to 12% too small with the usual potentials, and 2 to 4% with semicore ones, which free the next s and p shells. With either they were about 4% too small at O, and 3% too large at H. In four cells of amorphous InGaZnO₄, semicore potentials raised In's by 10%, Ga's by 9% and Zn's by 4%. No value here is corrected for that. In five defects' cells with the usual potentials, a cutoff of 600 eV or four k-points moved an element's in r²SCAN by under 1% on average. No larger cell was tried, and no second code has repeated a film.", "lab_check": "Against seven measured couplings of Zn, Ga and O in crystalline oxides and hydroxides, r²SCAN's median miss was 20%, which misses our bar of 15%, LAK's 20% and HSE06's 18%. r²SCAN's were 20 to 26% too small at three Ga, 43% at the one Zn, and up to 17% too large at three O. With semicore potentials, which we tried afterwards, its median miss was 18%. We found none at In or H, or in a film.", "series": "Quadrupole couplings: perfect cells of amorphous In–Ga–Zn oxide (In:Ga:Zn = 3:2:1)", "cell": {"name": "cell 3", "atoms": "In36 Ga24 Zn12 O102", "side_Å": 12.99, "film's_density_g/cm³": 6.15}, "¹¹⁵In": {"columns": "the atom (and its neighbours), its shortest and longest bonds in Å, C_Q in MHz in r²SCAN, LAK, HSE06 and semicore r²SCAN, and η in r²SCAN", "rows": ["0 (6 O) 2.11 2.25 208 206 218 224 0.83", "1 (6 O) 2.11 2.64 268 265 282 299 0.87", "2 (5 O) 2.08 2.18 154 153 162 176 0.80", "3 (6 O) 2.10 2.63 265 263 277 297 0.23", "4 (6 O) 2.10 2.37 150 149 158 166 0.68", "5 (5 O) 2.07 2.30 -269 -268 -284 -297 0.68", "6 (5 O) 2.06 2.17 148 147 158 175 0.63", "7 (5 O) 2.08 2.20 223 220 234 249 0.26", "8 (6 O) 2.16 2.29 -162 -159 -173 -185 0.29", "9 (6 O) 2.11 2.29 137 -136 142 -151 0.99", "10 (6 O) 2.09 2.28 97 97 102 107 0.94", "11 (6 O) 2.09 2.43 255 252 268 287 0.92", "12 (6 O) 2.10 2.41 -134 -133 -142 -143 0.75", "13 (5 O) 2.07 2.30 -164 -165 -174 -174 0.81", "14 (5 O) 2.03 2.37 180 179 190 186 0.39", "15 (6 O) 2.04 2.54 -173 -173 -185 -189 0.87", "16 (6 O) 2.12 2.49 -249 -247 -263 -270 0.79", "17 (6 O) 2.06 2.40 -204 -203 -214 -226 0.19", "18 (5 O) 2.07 2.29 220 219 231 261 0.75", "19 (6 O) 2.12 2.40 159 158 166 179 0.50", "20 (6 O) 2.15 2.32 116 114 122 -117 0.55", "21 (5 O) 2.07 2.23 264 262 278 289 0.71", "22 (6 O) 2.07 2.46 292 290 306 308 0.15", "23 (6 O) 2.10 2.29 -170 -166 -178 -200 0.29", "24 (6 O) 2.08 2.35 -238 -237 -252 -251 0.42", "25 (5 O) 2.08 2.28 -100 98 -106 112 0.98", "26 (6 O) 2.11 2.52 195 194 206 217 0.46", "27 (6 O) 2.13 2.28 -106 -105 -113 -116 0.81", "28 (5 O) 2.07 2.30 247 243 260 275 0.39", "29 (6 O) 2.07 2.62 208 205 219 225 0.55", "30 (6 O) 2.12 2.19 88 86 92 91 0.90", "31 (5 O) 2.07 2.15 195 192 206 217 0.61", "32 (5 O) 2.11 2.15 -158 -158 -168 -182 0.79", "33 (6 O) 2.11 2.56 97 97 101 116 0.77", "34 (6 O) 2.12 2.49 221 218 233 252 0.92", "35 (5 O) 2.06 2.27 -265 -259 -280 -298 0.80"], "mean_size_of_C_Q_MHz": {"all": {"r²SCAN": 188, "LAK": 187, "HSE06": 198, "semicore r²SCAN": 208}, "the 13 with 5 O": {"r²SCAN": 199, "LAK": 197, "HSE06": 210, "semicore r²SCAN": 222}, "the 23 with 6 O": {"r²SCAN": 182, "LAK": 181, "HSE06": 192, "semicore r²SCAN": 201}}}, "⁷¹Ga": {"columns": "the atom (and its neighbours), its shortest and longest bonds in Å, C_Q in MHz in r²SCAN, LAK, HSE06 and semicore r²SCAN, and η in r²SCAN", "rows": ["36 (4 O) 1.83 1.90 -17.6 -17.5 -18.4 -19.7 0.64", "37 (4 O) 1.81 1.90 -13.6 -13.6 -14.2 -14.4 0.96", "38 (4 O) 1.83 1.93 21.2 21.3 22.0 23.3 0.32", "39 (5 O) 1.88 2.11 5.0 4.8 5.0 5.7 0.17", "40 (4 O) 1.81 1.86 -12.3 -12.3 -12.8 -13.6 0.51", "41 (5 O) 1.86 2.21 18.0 18.4 18.6 18.9 0.69", "42 (4 O) 1.83 1.88 15.6 15.4 16.1 16.8 0.41", "43 (4 O) 1.81 1.91 21.8 21.8 22.6 24.0 0.10", "44 (4 O) 1.82 1.90 -20.5 -20.7 -21.4 -21.8 0.33", "45 (5 O) 1.92 1.95 12.9 12.9 13.2 14.2 0.87", "46 (5 O) 1.87 2.07 19.1 19.1 19.4 21.1 0.74", "47 (5 O) 1.86 2.30 12.1 12.1 12.6 13.1 0.88", "48 (4 O) 1.83 1.88 18.5 18.5 -19.1 20.5 1.00", "49 (4 O) 1.85 1.90 10.4 10.6 10.9 11.1 0.57", "50 (4 O) 1.81 1.87 -15.3 -15.4 -16.0 -17.1 0.76", "51 (4 O) 1.81 1.88 -12.2 -12.2 -12.7 -13.6 0.97", "52 (5 O) 1.90 2.00 19.8 19.9 20.4 21.4 0.27", "53 (4 O) 1.83 1.89 -16.8 -16.9 -17.5 -18.6 0.83", "54 (4 O) 1.84 1.94 13.3 13.4 13.8 14.5 0.68", "55 (5 O) 1.89 2.07 9.1 9.2 9.1 10.2 0.69", "56 (4 O) 1.81 1.99 -28.8 -28.9 -30.1 -32.0 0.58", "57 (5 O) 1.84 2.13 -25.4 -25.6 -26.5 -27.7 0.28", "58 (5 O) 1.91 1.98 24.8 25.0 25.5 27.0 0.42", "59 (5 O) 1.85 2.04 9.9 10.1 10.3 10.7 0.54"], "mean_size_of_C_Q_MHz": {"all": {"r²SCAN": 16.4, "LAK": 16.5, "HSE06": 17.0, "semicore r²SCAN": 18.0}, "the 14 with 4 O": {"r²SCAN": 17.0, "LAK": 17.0, "HSE06": 17.7, "semicore r²SCAN": 18.6}, "the 10 with 5 O": {"r²SCAN": 15.6, "LAK": 15.7, "HSE06": 16.1, "semicore r²SCAN": 17.0}}}, "⁶⁷Zn": {"columns": "the atom (and its neighbours), its shortest and longest bonds in Å, C_Q in MHz in r²SCAN, LAK, HSE06 and semicore r²SCAN, and η in r²SCAN", "rows": ["60 (4 O) 1.92 2.14 24.6 25.1 25.1 26.0 0.52", "61 (4 O) 1.89 2.14 27.1 27.6 27.7 28.7 0.88", "62 (5 O) 1.95 2.20 -14.3 -14.4 -14.5 -14.4 0.75", "63 (4 O) 1.93 2.11 20.8 21.4 21.4 21.3 0.38", "64 (5 O) 1.96 2.27 -19.2 -19.7 -19.9 -20.4 0.60", "65 (4 O) 1.91 2.15 29.8 30.4 30.5 30.5 0.45", "66 (4 O) 1.95 1.97 9.7 9.8 -9.9 10.8 1.00", "67 (4 O) 1.94 2.04 9.1 9.2 9.2 10.0 0.81", "68 (4 O) 1.89 2.21 44.4 45.2 44.6 46.6 0.60", "69 (4 O) 1.88 2.01 -23.2 -23.4 -24.4 -23.6 0.39", "70 (5 O) 1.99 2.27 7.8 8.0 7.9 7.5 0.81", "71 (4 O) 1.94 2.12 -24.2 -24.5 -25.3 -25.8 0.95"], "mean_size_of_C_Q_MHz": {"all": {"r²SCAN": 21.2, "LAK": 21.6, "HSE06": 21.7, "semicore r²SCAN": 22.1}, "the 9 with 4 O": {"r²SCAN": 23.7, "LAK": 24.1, "HSE06": 24.2, "semicore r²SCAN": 24.8}, "the 3 with 5 O": {"r²SCAN": 13.8, "LAK": 14.1, "HSE06": 14.1, "semicore r²SCAN": 14.1}}}, "¹⁷O": {"columns": "the atom (and its neighbours), its shortest and longest bonds in Å, C_Q in MHz in r²SCAN, LAK, HSE06 and semicore r²SCAN, and η in r²SCAN", "rows": ["72 (In2GaZn) 1.88 2.24 -2.62 -2.45 -2.76 -2.62 0.75", "73 (In2GaZn) 1.94 2.20 -2.72 -2.70 -2.72 -2.71 0.79", "74 (InGa2Zn) 1.84 2.62 2.74 2.57 2.86 2.76 0.98", "75 (In2Ga) 1.87 2.13 5.99 5.55 6.26 5.99 0.05", "76 (In4) 2.13 2.28 1.79 1.61 1.99 1.80 0.54", "77 (In3Ga) 1.87 2.29 2.48 2.36 2.61 2.48 0.16", "78 (In3) 2.07 2.15 4.19 3.79 4.46 4.18 0.37", "79 (In2Ga) 1.86 2.12 6.06 5.65 6.31 6.06 0.36", "80 (In2GaZn) 1.91 2.40 4.42 4.12 4.65 4.43 0.54", "81 (In3) 2.04 2.10 5.51 5.04 5.81 5.50 0.55", "82 (In3) 2.08 2.16 4.92 4.60 5.18 4.92 0.47", "83 (In3Ga) 1.83 2.64 2.93 2.80 3.06 2.93 0.34", "84 (InGaZn) 1.94 2.03 3.74 3.44 3.92 3.75 0.84", "85 (InGa2) 1.90 2.07 4.15 3.79 4.39 4.16 0.44", "86 (InGaZn2) 1.84 2.21 1.88 1.85 1.97 1.89 0.79", "87 (In2Zn2) 1.98 2.35 -2.59 -2.34 -2.77 -2.58 0.61", "88 (In2Ga) 1.81 2.13 4.93 4.62 5.10 4.92 0.69", "89 (In3Ga) 1.83 2.29 -3.42 -3.35 -3.43 -3.42 0.66", "90 (InGa2) 1.87 2.07 -4.78 -4.60 -4.89 -4.79 0.90", "91 (InGaZn2) 1.96 2.32 -1.49 -1.43 -1.53 -1.49 0.81", "92 (In2GaZn) 1.90 2.21 2.67 2.49 2.85 2.67 0.57", "93 (In3Ga) 2.13 2.26 2.53 2.38 2.60 2.52 0.84", "94 (In4) 2.13 2.30 -1.55 -1.51 -1.59 -1.54 0.87", "95 (In3Ga) 2.10 2.18 1.83 1.70 1.94 1.82 0.16", "96 (In2Ga2) 1.87 2.43 2.66 2.53 2.71 2.66 0.62", "97 (In2Ga2) 1.84 2.26 -2.11 -2.00 -2.16 -2.13 0.39", "98 (GaZn2) 1.82 2.10 4.36 4.15 4.48 4.36 0.76", "99 (In2Ga) 1.83 2.18 4.44 4.06 4.69 4.45 0.86", "100 (In2Ga) 1.83 2.22 4.09 3.90 4.23 4.11 0.49", "101 (In2Ga) 1.90 2.15 3.64 3.35 3.84 3.66 0.37", "102 (In4) 2.07 2.32 2.66 2.54 2.74 2.62 0.55", "103 (In2Ga) 1.83 2.20 3.85 3.50 4.08 3.86 0.82", "104 (In2Ga) 1.84 2.20 5.76 5.37 5.97 5.76 0.67", "105 (In4) 2.14 2.18 -2.60 -2.51 -2.72 -2.57 0.70", "106 (In2Ga) 1.85 2.19 3.36 3.12 3.50 3.36 0.56", "107 (In2Ga2) 1.94 2.37 -3.09 -3.07 -3.06 -3.09 0.71", "108 (In2Ga2) 1.88 2.49 5.08 4.75 5.25 5.10 0.53", "109 (In2GaZn) 1.99 2.30 2.55 2.45 2.66 2.55 0.59", "110 (Ga2Zn) 1.86 1.99 5.66 5.31 5.87 5.67 0.36", "111 (In4Zn) 2.20 2.40 -1.73 -1.69 -1.78 -1.72 0.28", "112 (In2Ga) 1.81 2.16 5.34 4.95 5.60 5.34 0.29", "113 (In2Ga) 1.91 2.11 3.44 3.10 3.68 3.44 0.28", "114 (InGa2Zn) 1.95 2.18 -3.23 -3.08 -3.42 -3.23 0.79", "115 (In3Ga) 1.97 2.15 0.75 -0.83 0.73 0.74 0.94", "116 (InGaZn) 1.83 2.15 4.74 4.49 4.89 4.74 0.42", "117 (In3Zn) 2.13 2.17 -2.42 -2.26 -2.60 -2.41 0.60", "118 (In2Ga2) 1.85 2.63 3.90 3.65 4.08 3.92 0.57", "119 (In2Ga) 1.84 2.13 5.21 4.84 5.46 5.20 0.60", "120 (In2GaZn) 1.93 2.17 2.64 2.50 2.71 2.64 0.15", "121 (InGa2) 1.84 2.08 4.06 3.75 4.23 4.07 0.04", "122 (Ga2Zn) 1.85 2.12 -5.16 -4.92 -5.36 -5.17 0.94", "123 (In2GaZn) 1.90 2.27 3.64 3.44 -3.82 3.65 1.00", "124 (In2Zn) 1.96 2.12 5.20 4.89 5.44 5.19 0.04", "125 (InZn2) 1.89 2.06 6.31 5.95 6.48 6.30 0.36", "126 (InGaZn) 1.81 2.18 2.64 2.46 2.78 2.63 0.48", "127 (InGaZn) 1.83 2.13 5.09 4.77 5.26 5.08 0.60", "128 (In3Zn) 2.03 2.21 -2.91 -2.72 -3.10 -2.91 0.58", "129 (InGaZn2) 1.83 2.29 -2.65 -2.58 -2.69 -2.66 0.30", "130 (In3Zn) 1.95 2.54 1.69 1.51 1.85 1.68 0.70", "131 (In3) 2.07 2.12 5.72 5.38 5.97 5.71 0.34", "132 (In2Ga) 1.93 2.18 -3.54 -3.43 -3.63 -3.53 0.85", "133 (In3Zn) 2.11 2.32 -3.23 -3.07 -3.38 -3.22 0.59", "134 (In2Ga2) 1.94 2.46 4.92 4.71 5.00 4.90 0.38", "135 (InGa2) 1.84 2.11 4.95 4.71 5.10 4.96 0.53", "136 (InGaZn) 1.86 2.11 6.76 6.40 6.94 6.76 0.50", "137 (In2Ga) 1.81 2.23 4.05 3.88 4.21 4.05 0.79", "138 (In2Ga2) 1.87 2.46 3.40 3.25 3.50 3.41 0.96", "139 (InGa2) 1.83 2.09 4.39 4.07 4.58 4.41 0.54", "140 (In3Ga) 1.92 2.37 -1.95 -1.85 -2.03 -1.93 0.92", "141 (In2GaZn) 1.89 2.49 2.38 -2.28 2.51 2.39 0.97", "142 (InGa2) 1.87 2.16 5.36 5.05 5.57 5.38 0.44", "143 (In2Zn) 1.92 2.12 3.41 3.16 3.59 3.40 0.58", "144 (InGa2) 1.83 2.13 6.16 5.74 6.39 6.16 0.61", "145 (In2Ga2) 1.91 2.28 2.50 2.32 2.64 2.50 0.92", "146 (InGa2Zn) 1.85 2.52 3.76 3.55 3.91 3.78 0.77", "147 (In2Ga) 1.82 2.14 -4.15 -4.03 -4.26 -4.15 0.87", "148 (Ga3) 1.88 2.05 4.84 4.62 4.95 4.85 0.57", "149 (In2Ga) 1.91 2.12 3.20 3.00 3.33 3.19 0.65", "150 (In4) 2.14 2.23 -1.58 -1.45 -1.70 -1.56 0.28", "151 (In2Zn) 1.92 2.11 3.63 3.30 3.87 3.63 0.32", "152 (In2Ga) 1.84 2.15 4.60 4.22 4.87 4.61 0.31", "153 (In2Zn2) 1.97 2.21 2.96 2.69 3.17 2.95 0.89", "154 (In2GaZn) 2.07 2.16 2.59 2.48 2.71 2.59 0.64", "155 (InGa2) 1.89 2.14 4.27 4.02 4.45 4.28 0.21", "156 (In2GaZn) 1.95 2.28 1.43 1.31 1.56 1.44 0.34", "157 (In3) 2.11 2.15 5.08 4.59 5.45 5.08 0.09", "158 (InGa2) 1.81 2.10 5.49 5.20 5.68 5.50 0.68", "159 (In3Ga) 2.11 2.22 2.06 2.01 2.09 2.03 0.12", "160 (In4) 2.15 2.56 3.61 3.42 3.78 3.62 0.32", "161 (In2GaZn) 1.87 2.21 -2.83 -2.68 -2.93 -2.84 0.98", "162 (InGaZn) 1.88 2.11 2.64 2.46 2.75 2.64 0.85", "163 (In2Ga2) 1.90 2.27 3.12 3.08 3.13 3.11 0.91", "164 (In3Zn) 2.04 2.30 -2.29 -2.12 -2.45 -2.28 0.59", "165 (Ga3) 1.84 2.00 5.52 5.22 5.67 5.54 0.34", "166 (In2Ga) 1.81 2.22 5.04 4.78 5.22 5.04 0.93", "167 (In2Ga2) 1.90 2.41 -4.01 -3.84 -4.14 -4.02 0.56", "168 (In2Ga) 1.86 2.16 4.94 4.52 5.24 4.94 0.85", "169 (In2Ga) 1.85 2.23 4.87 4.49 5.15 4.89 0.24", "170 (InZn3) 1.93 2.08 -2.51 -2.43 -2.58 2.50 0.99", "171 (In2GaZn) 1.89 2.19 1.69 1.65 1.70 1.68 0.28", "172 (InGaZn2) 1.91 2.14 -1.68 -1.63 -1.72 -1.68 0.82", "173 (In3Ga) 1.98 2.29 3.22 3.13 3.30 3.22 0.75"], "mean_size_of_C_Q_MHz": {"all": {"r²SCAN": 3.64, "LAK": 3.42, "HSE06": 3.79, "semicore r²SCAN": 3.64}, "the 49 with 3 metals": {"r²SCAN": 4.68, "LAK": 4.37, "HSE06": 4.88, "semicore r²SCAN": 4.68}, "the 52 with 4 metals": {"r²SCAN": 2.69, "LAK": 2.56, "HSE06": 2.8, "semicore r²SCAN": 2.69}}}, "run_times": ["r²SCAN ground state, with core levels and field gradients, in VASP (174 atoms): 928 s on 16 vCPUs (AMD EPYC).", "LAK ground state, with core levels and field gradients, in VASP (174 atoms): 927 s on 16 vCPUs (AMD EPYC).", "HSE06 ground state, with core levels and field gradients, in VASP (174 atoms): 4,734 s on 16 vCPUs (AMD EPYC).", "semicore r²SCAN ground state, with core levels and field gradients, in VASP (174 atoms): 3,330 s on 16 vCPUs (AMD EPYC)."]}